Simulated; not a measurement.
{"formula": "Mg2InPN4", "space_group": "Pmn2_1", "property": "point defect", "of": {"defect": "Al on Mg's site"}, "method": {"name": "HSE06 supercell at one k-point, with the atoms held where r²SCAN left them after a search in PBEsol, and corrected for its size", "program": "VASP 6.6.1, with our DFT code for the band gap and the permittivities, and pydefect 0.10.1 for the correction"}, "notes": ["Charges from +1 to −1 were calculated, in a supercell of 64 atoms whose images lie 10.0 Å apart. There, at one mean-value k-point, away from Γ, VASP relaxed eleven defect structures with PBEsol, and then, with r²SCAN, the best at each charge that the defect held. A relaxation stops, often at its first step in the second functional, once it is predicted to gain under 4 meV more in the first or 8 meV in the second, and that gain is counted. One that runs out of steps may have up to 50 meV left. The size correction (after Kumagai and Oba) uses a static permittivity of 7.8 to 9.9 by axis.", "Only the nearest neighbours are listed, so longer bonds may be left out.", "The remaining notes are on the crystal's structure and ground state.", "The gap in r²SCAN is typically 20 to 30% too narrow, by our tests."], "caution": "Some of these results are doubtful; see the notes after them.", "values": {"host_band_gap_eV": 3.22, "stable_charges": [1, 0], "transition_levels": [{"charges": "+1/0", "above_valence_band_eV": 3.17, "below_conduction_band_eV": 0.05, "kind": "shallow donor"}]}, "structure": {"cell": {"a": 6.433, "b": 5.662, "c": 5.23}, "sites": [["Mg", "4b", 0.2472, 0.169, 0], ["In", "2a", 0, 0.3522, 0.4981], ["P", "2a", 0, 0.676, 0.9925], ["N", "2a", 0, 0.3938, 0.0828], ["N", "2a", 0, 0.6898, 0.6775], ["N", "4b", 0.2078, 0.8188, 0.1046]], "relaxed_in": "r²SCAN", "starting_structure": "a calculated one from the Alexandria database"}, "ground_state": {"method": "r²SCAN", "program": "our DFT code", "energy_above_hull_meV_per_atom": 8, "magnetic_order": "none"}, "notes_on_the_results": {"notes": ["VASP then ran HSE06 on two of the defect's structures and on the perfect cell, with the atoms held. Those are the states that were stable in r²SCAN or might become so, and the hybrid hasn't tested any other charge. The valence-band top is the perfect cell's highest level, moved by r²SCAN's step from its k-point to the true top, and the gap of 3.2 eV is HSE06's by our DFT code.", "As the Fermi level rises through the gap, the defect's charge goes from +1 to 0. (+1/0) is shallow: no deeper state of its electron was found, and a hydrogen-like model with a calculated band mass of 0.3 free-electron masses binds it by roughly 0.049 eV. No negative state was found to be stable in the gap.", "Counting from the valence-band top, the study from r²SCAN's energies, in the same gap, has (+1/0) shallow, about 0.049 eV from the conduction-band bottom by a hydrogen-like model.", "At a charge of +1, it has 4 N at 1.89 to 1.94 Å, where Mg had 4 N at 2.04 to 2.09 Å.", "In HSE06 some of the charge is in a band at a charge of 0, so that state is left out.", "At a charge of −1 the extra electrons spread widely from each of the search's usual starting structures that settled in PBEsol, whose conduction band lies too low. So four distorted starting structures were relaxed again at a k-point where that band lies 0.67 eV higher. The lowest structure that kept those electrons localised was relaxed in r²SCAN at the usual k-point, and kept them there too.", "These further numbers aren't settled. A state at a charge of 0 isn't counted, since some of the charge is in a band. If it is counted, then by HSE06's own states, at +1 and 0, (+1/0) lies 0.25 eV inside the conduction band. The energy of so spread an electron depends on the cell. At its one k-point, the perfect crystal's lowest empty level lies 0.68 eV above the conduction-band bottom, and the electron gains up to 0.17 eV by exchange with itself.", "A shallow level's depth isn't the hybrid's own, since the model takes its mass and permittivity from the study in r²SCAN. HSE06 often makes so wide a gap too narrow, by a few tenths of an eV or, in the widest, by over 2 eV, so levels may lie further from one edge or both than is given, and one just inside the true gap may be missed."], "on_the_method": {"known_error": "Twenty donors' levels were 0.13 eV from measured ones on average, but the eight deeper than 0.1 eV were 0.3 off and the worst 1.2."}}, "run_times": {"this_property": ["Our DFT code, r²SCAN single point (16 atoms, 48 k-points): 7 s on 4 vCPUs (Intel Xeon 6975P-C).", "Our DFT code, HSE06 single point with band energies (16 atoms, 54 k-points, bands at 2 k-points): 54 s on 16 vCPUs (AMD EPYC).", "Our DFT code, r²SCAN single point with band energies (16 atoms, 108 k-points, bands at 4 k-points): 18 s on 4 vCPUs (AMD EPYC).", "Our DFT code, r²SCAN DFPT Γ-point phonons, permittivity and Born charges with their ground state (16 atoms, 96 k-points, further k-points of its own for the field's response): 52 s on 16 vCPUs (AMD EPYC).", "pydefect, finite-size charge corrections, 12 runs: 2 to 3 s each on 4 vCPUs (AMD EPYC), summing to 29 s.", "Its runs, timed or not, include those on the perfect crystal, and the semilocal search for the defect's structures."]}}